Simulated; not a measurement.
{"material": "amorphous Hf₉₂La₈ oxide", "nominal_atomic_percent": {"Hf": 31.08, "La": 2.7, "O": 66.22}, "how_its_cells_were_made": "The learned potential PET-MAD-S 1.6 cooled 6 melts of about 100 atoms (starting temperature 4400 to 4500 K) at 96 to 99 K/ps, with its pressure corrected to DFT's, to 45% of their starting temperature, and then to 300 K in a few ps. VASP, in r²SCAN+rVV10 without spin, then relaxed each glass's atoms and volume at 0 K. Springs kept the hot anions from pairing. So fast a quench leaves more disorder than a real glass has, and the composition may really crystallise or unmix.", "cell": "Number 5 of 6. One cell's values scatter about the glass's.", "atoms_in_the_cell": {"Hf": 30, "La": 4, "O": 66}, "structure": {"method": "A learned potential's quench, last relaxed in r²SCAN+rVV10 by our DFT code.", "cubic_cell_side_angstrom": 10.864, "positions_angstrom": {"Hf": [[8.5, 9.63, 2.25], [1.07, 8.51, 6.36], [2.6, 10.68, 3.4], [2.79, 3.01, 4.62], [7.96, 6.15, 2.41], [9.54, 3.88, 10.69], [0.47, 8.01, 3.15], [10.7, 0.37, 5.18], [8.97, 2.78, 7.29], [6.46, 0.18, 7.42], [4.12, 8.76, 1.39], [9.1, 9.32, 8.26], [7.03, 0.87, 0.22], [8.25, 8.58, 5.11], [2.14, 7.97, 9.22], [9.48, 6.19, 8.27], [1.37, 5.8, 0.57], [6.1, 2.93, 5.57], [6.42, 3.44, 9.25], [3.09, 0.59, 6.67], [0.96, 2.35, 1.62], [4.51, 3.37, 1.84], [5.14, 8.84, 4.61], [0.96, 10.01, 0.5], [7.04, 8.41, 10.44], [5.9, 0.72, 3.3], [4.39, 5.69, 10.24], [0.44, 0.86, 8.66], [5.22, 5.9, 4.02], [8.59, 2.65, 3.26]], "La": [[3.68, 0.88, 10.2], [1.4, 4.09, 8.15], [6.02, 6.72, 7.2], [0.0, 4.88, 4.59]], "O": [[0.9, 1.1, 10.69], [4.5, 10.81, 7.86], [1.0, 0.45, 2.33], [10.1, 4.63, 6.97], [2.26, 1.77, 8.3], [3.72, 7.72, 10.58], [4.71, 7.58, 2.93], [1.0, 9.62, 4.5], [5.94, 1.37, 9.44], [6.42, 2.74, 3.52], [8.22, 2.89, 5.42], [6.18, 5.28, 2.35], [10.28, 2.67, 9.02], [8.49, 0.53, 7.78], [5.95, 4.89, 5.69], [9.76, 2.74, 1.54], [0.65, 7.09, 5.01], [4.5, 7.17, 5.51], [7.77, 0.83, 2.28], [6.87, 9.6, 3.62], [8.84, 4.63, 3.43], [5.99, 6.86, 9.77], [6.51, 9.18, 6.19], [1.24, 10.53, 7.01], [10.21, 1.96, 4.06], [4.11, 2.35, 6.11], [2.7, 8.03, 7.33], [5.33, 3.95, 0.05], [1.42, 3.47, 3.22], [5.03, 4.75, 8.51], [8.43, 7.34, 6.86], [0.16, 7.66, 8.01], [10.58, 1.7, 6.76], [1.01, 7.81, 0.05], [2.49, 5.81, 9.43], [3.57, 10.01, 5.26], [9.21, 10.25, 4.14], [6.92, 7.08, 4.43], [6.15, 0.79, 5.36], [9.86, 9.44, 6.36], [5.6, 9.78, 0.32], [10.68, 5.46, 9.66], [1.85, 4.18, 5.92], [2.95, 2.54, 0.97], [1.86, 1.17, 4.93], [0.75, 3.93, 0.32], [6.8, 2.48, 7.44], [3.28, 5.28, 1.09], [0.6, 6.17, 2.38], [8.67, 5.38, 0.75], [8.13, 4.51, 8.71], [7.04, 9.5, 8.68], [2.95, 10.42, 1.06], [3.9, 1.63, 3.37], [4.06, 4.27, 3.68], [2.13, 9.93, 9.55], [9.21, 7.68, 3.48], [10.4, 9.23, 1.76], [8.24, 10.15, 0.25], [7.85, 2.63, 10.58], [4.55, 10.09, 2.99], [10.42, 10.1, 9.48], [5.48, 1.54, 1.32], [2.26, 8.67, 2.5], [7.51, 7.95, 1.48], [8.71, 7.68, 9.48]]}}, "density": {"method": "The volume that VASP's r²SCAN+rVV10 gave after the learned potential's quench.", "known_error": "It was 4% from the measured density (root mean square) in 45 oxide glasses and dense films.", "g_per_cm3": 9.02}, "thermal_conductivity": {"method": "Calculated by the harmonic theory of Allen and Feldman, in r²SCAN+rVV10 without spin, by our plane-wave PAW DFT code. That relaxed the cell's atoms again at its volume, to 0.003 eV/Å, and found its force constants by perturbation theory, at 500 eV and Γ. They were interpolated to 4×4×4 wavevectors, with the long-ranged forces of the Born charges. A mode's diffusivity sums its couplings to the others by the heat flux, and we gave that sum's delta function a Gaussian's standard deviation of 1.1 meV, which is four spacings of the lower half of the modes. The modes have Bose–Einstein statistics, and the structure is frozen at every temperature. Anharmonicity, the long free paths of sound waves, any electrons' heat and a film's interfaces are left out.", "known_error": "It usually reads low, and it failed its check on films. For about 55 bulk oxide glasses at room temperature, it gave a median 0.8 of the measured value, and 0.65 to 1.1 for eight in ten. About a quarter of those were measured as diffusivities, which we multiplied by our own heat capacities. For 19 oxide and nitride films the median was 0.8 too, but that range was 0.5 to 1.6, and it predicted the changes between one laboratory's films no better than assuming none. In–Zn and In–Ga–Zn oxides read 0.45 to 0.75, and no oxide of Hf or Zr could be checked. Other temperatures are nearly unchecked, and the cold values can be much lower still, as Si₃N₄'s was at 100 K.", "at_300_k_w_per_m_k": 0.811, "along_x_y_and_z_at_300_k_w_per_m_k": [0.779, 0.832, 0.821], "by_temperature_w_per_m_k": {"100 K": 0.399, "150 K": 0.55, "200 K": 0.665, "250 K": 0.75, "300 K": 0.811, "400 K": 0.887, "500 K": 0.929, "600 K": 0.954}}, "dielectric_response": {"method": "Perturbation theory in r²SCAN+rVV10 by our DFT code, on a shifted 2×2×2 mesh, with the ions' part from the harmonic modes at Γ. One soft mode can dominate that part in a cell.", "known_error": "These weren't themselves checked against measurements. In 356 oxide cells both constants were a median 2% above those of a method in VASP, whose static constant erred by about 25% against measured oxides. That one was 1.6 to 1.8 times too high for five of nine films with much La or Zr, and only 0.4 to 0.6 of the four highest measured constants, those of Nb₂O₅, SrTa₂O₆, LaLuO₃ and a bismuth borate.", "electronic_dielectric_constant": 4.34, "static_dielectric_constant": 22.3, "mean_born_charges_e": {"Hf": 4.99, "La": 4.27, "O": -2.53}}, "run_times": ["r²SCAN+rVV10 relaxation, perturbation theory with a field and Allen–Feldman sums in our DFT code (100 atoms): 1,056 s on 16 vCPUs (AMD EPYC)."]}